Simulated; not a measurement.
{"material": "amorphous Si₅₁B₃₄Ge₁₅ oxide", "nominal_atomic_percent": {"B": 12.01, "Ge": 5.3, "O": 64.66, "Si": 18.02}, "how_its_cells_were_made": "The learned potential PET-MAD-S 1.6 cooled 6 melts of about 100 atoms (starting temperature 4100 to 4500 K) at 110 to 120 K/ps, with its pressure corrected to DFT's, to 45% of their starting temperature, and then to 300 K in a few ps. VASP, in r²SCAN+rVV10 without spin, then relaxed each glass's atoms and volume at 0 K. Springs kept the hot anions from pairing. So fast a quench leaves more disorder than a real glass has, and the composition may really crystallise or unmix.", "caution": "Some of these results are doubtful; see the notes after them.", "cell": "Number 2 of 6. One cell's values scatter about the glass's.", "atoms_in_the_cell": {"B": 12, "Ge": 5, "O": 64, "Si": 18}, "structure": {"method": "A learned potential's quench, last relaxed in r²SCAN+rVV10 by our DFT code.", "cubic_cell_side_angstrom": 11.597, "positions_angstrom": {"B": [[8.6, 6.33, 0.32], [0.26, 1.05, 3.03], [3.82, 1.13, 6.6], [11.35, 4.05, 10.64], [0.01, 2.87, 7.24], [0.47, 6.3, 10.78], [10.08, 10.1, 9.8], [1.23, 4.79, 6.33], [8.83, 7.07, 3.65], [10.55, 8.62, 3.55], [8.75, 10.18, 3.55], [11.33, 8.55, 11.36]], "Ge": [[1.13, 6.85, 4.48], [8.08, 2.63, 5.78], [3.88, 8.73, 8.56], [7.49, 4.82, 4.03], [1.51, 7.31, 1.4]], "O": [[7.1, 8.15, 9.51], [9.74, 5.92, 0.48], [7.39, 6.78, 0.12], [5.22, 8.28, 11.4], [3.0, 9.43, 7.26], [10.92, 10.14, 8.72], [3.38, 10.32, 11.52], [3.41, 0.72, 5.37], [10.86, 1.12, 10.74], [7.51, 9.36, 0.33], [10.11, 3.59, 10.28], [11.03, 2.2, 8.27], [3.91, 0.7, 9.86], [0.48, 5.56, 5.46], [0.11, 5.22, 10.05], [1.72, 0.82, 11.33], [6.54, 2.08, 5.18], [3.44, 2.37, 7.04], [6.35, 3.85, 3.15], [0.58, 3.26, 11.42], [7.9, 9.83, 4.58], [8.77, 3.75, 4.6], [1.52, 0.77, 3.48], [7.08, 8.46, 6.83], [4.94, 10.0, 9.09], [7.73, 0.34, 0.05], [2.59, 4.77, 6.23], [0.27, 8.54, 1.05], [0.08, 8.22, 4.16], [4.33, 3.44, 4.8], [1.99, 10.2, 4.94], [1.33, 6.07, 0.21], [7.06, 6.02, 7.97], [8.81, 10.59, 9.66], [7.65, 3.59, 7.18], [0.51, 8.95, 6.77], [9.14, 1.29, 5.98], [1.62, 6.4, 2.88], [3.69, 11.03, 3.08], [8.09, 6.09, 3.05], [2.37, 7.64, 5.43], [11.14, 11.31, 6.3], [8.36, 10.79, 2.41], [4.95, 7.48, 8.03], [10.1, 9.89, 3.71], [9.5, 9.27, 6.67], [0.02, 2.28, 5.99], [8.67, 7.38, 4.99], [4.64, 0.35, 7.35], [10.5, 9.58, 11.01], [5.88, 10.94, 1.68], [10.79, 1.02, 3.9], [3.05, 8.05, 1.13], [8.67, 1.59, 9.41], [11.57, 7.55, 10.46], [5.18, 1.55, 3.06], [0.59, 4.09, 7.33], [9.73, 7.72, 2.89], [3.0, 8.24, 9.99], [6.66, 5.41, 5.45], [6.5, 0.35, 9.28], [0.04, 1.4, 1.72], [5.06, 4.41, 7.2], [4.02, 1.01, 0.9]], "Si": [[4.7, 0.32, 2.18], [3.24, 0.31, 11.28], [5.57, 2.73, 4.04], [1.96, 9.07, 6.08], [8.28, 8.75, 5.78], [4.99, 11.6, 8.88], [7.92, 0.29, 10.02], [6.61, 4.84, 6.98], [0.42, 1.65, 0.16], [10.89, 9.94, 7.12], [10.68, 1.05, 5.52], [10.16, 2.12, 9.64], [2.64, 11.48, 4.23], [3.86, 3.77, 6.33], [3.66, 8.74, 11.41], [7.38, 10.77, 1.12], [6.57, 7.56, 8.09], [6.78, 8.19, 11.1]]}}, "density": {"method": "The volume that VASP's r²SCAN+rVV10 gave after the learned potential's quench.", "known_error": "It was 4% from the measured density (root mean square) in 45 oxide glasses and dense films.", "caution": "Some of these results are doubtful; see the notes after them.", "g_per_cm3": 2.15, "notes_on_the_results": {"caution": ["In this cell, 11% of the volume lies over 2.2 Å from any atom, where another cell of this glass has 4%. Such holes can put the density, the conductivity and the dielectric constants far under a dense film's."]}}, "thermal_conductivity": {"method": "Calculated by the harmonic theory of Allen and Feldman, in r²SCAN+rVV10 without spin, by our plane-wave PAW DFT code. That relaxed the cell's atoms again at its volume, to 0.003 eV/Å, and found its force constants by perturbation theory, at 500 eV and Γ. They were interpolated to 4×4×4 wavevectors, with the long-ranged forces of the Born charges. A mode's diffusivity sums its couplings to the others by the heat flux, and we gave that sum's delta function a Gaussian's standard deviation of 1.6 meV, which is four spacings of the lower half of the modes. The modes have Bose–Einstein statistics, and the structure is frozen at every temperature. Anharmonicity, the long free paths of sound waves, any electrons' heat and a film's interfaces are left out.", "known_error": "It usually reads low, and it failed its check on films. For about 55 bulk oxide glasses at room temperature, it gave a median 0.8 of the measured value, and 0.65 to 1.1 for eight in ten. About a quarter of those were measured as diffusivities, which we multiplied by our own heat capacities. For 19 oxide and nitride films the median was 0.8 too, but that range was 0.5 to 1.6, and it predicted the changes between one laboratory's films no better than assuming none. In–Zn and In–Ga–Zn oxides read 0.45 to 0.75, and no oxide of Hf or Zr could be checked. Other temperatures are nearly unchecked, and the cold values can be much lower still, as Si₃N₄'s was at 100 K.", "at_300_k_w_per_m_k": 0.648, "along_x_y_and_z_at_300_k_w_per_m_k": [0.634, 0.571, 0.738], "by_temperature_w_per_m_k": {"100 K": 0.358, "150 K": 0.471, "200 K": 0.549, "250 K": 0.605, "300 K": 0.648, "400 K": 0.708, "500 K": 0.748, "600 K": 0.775}}, "dielectric_response": {"method": "Perturbation theory in r²SCAN+rVV10 by our DFT code, on a shifted 2×2×2 mesh, with the ions' part from the harmonic modes at Γ. One soft mode can dominate that part in a cell.", "known_error": "These weren't themselves checked against measurements. In 356 oxide cells both constants were a median 2% above those of a method in VASP, whose static constant erred by about 25% against measured oxides. That one was 1.6 to 1.8 times too high for five of nine films with much La or Zr, and only 0.4 to 0.6 of the four highest measured constants, those of Nb₂O₅, SrTa₂O₆, LaLuO₃ and a bismuth borate.", "electronic_dielectric_constant": 2.08, "static_dielectric_constant": 3.55, "mean_born_charges_e": {"B": 2.16, "Ge": 3.01, "O": -1.55, "Si": 3.25}}, "notes_on_the_results": {"caution": ["In this cell, as last relaxed in r²SCAN+rVV10 by our DFT code, boron has only two neighbours within 2 Å at 1 of 12 sites. The learned potential's fast quench often leaves such atoms, which a real glass needn't have. In r²SCAN+rVV10, cells with them typically have a harmonic mode at 1,800 to 2,100 cm⁻¹, which cells without them lack."]}, "run_times": ["r²SCAN+rVV10 relaxation, perturbation theory with a field and Allen–Feldman sums in our DFT code (99 atoms): 479 s on 16 vCPUs (AMD EPYC)."]}